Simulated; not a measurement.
{"step": "CH2CH2I* → C2H4* + I*", "face": "Ir(111)", "about": "Part of a network of reactions for the thermal atomic layer deposition of Ir on itself. The slab was cut from the crystal at rev-vdW-DF2's lattice (a = 3.859 Å), and is 11.1 Å thick, with its lowest 67% of atoms held. In rev-vdW-DF2's tests of this slab with Cl, CO and an adatom, a finer k-mesh than the energies' moved an energy of adsorption by up to 0.02 eV (1.0%), a wider cell (where the site was the same) by 0.05 eV (2.3%), and more held layers by 0.06 eV (2.9%), where the percentages are of those energies' mean size.", "method": "Plane-wave PAW DFT in our DFT code. rev-vdW-DF2 made the structures and vibrations, from starts that learned potentials proposed, and r²SCAN+rVV10, optB88-vdW and RPBE are single points on those structures. optB88-vdW is close kin to rev-vdW-DF2, so their agreement shows little, and RPBE has no dispersion, so it binds large fragments too weakly. A star marks what is adsorbed. Each fragment is alone in its cell on a clean face, where a film that grows is crowded and rough. Energies are electronic, with no zero-point energy unless they say so. The slab is Ir96, with its lowest 64 atoms held, in a cell of 1.03 nm² by 27.5 Å, with a dipole correction. Its k-mesh is 2×2 shifted for structures and 3×3 shifted for energies, which are extrapolated from a Gaussian smearing of 0.2 eV. Each energy had a search for lower electronic states. rev-vdW-DF2's also tested for a magnet, and the other methods have spin only where it found one. Wavenumbers are with the slab held still, so by the reduced mass the stretch of a bond to one of its atoms is too low, by up to about half where that atom is much the lighter. Reactants and products are each at their lowest found, and apart, from runs that aren't among those timed here. Atoms count as bonded within 1.22 times the sum of their covalent radii plus 0.1 Å, and hollows of different stacking aren't told apart.", "search": "The learned potential PET-MAD began 18 scans and 40 guesses with the bonds half made, and refined the lowest, which it also tried at 24 other places. Another learned potential climbed from 32 copies of the lowest tops. DFT tried 3 of the lowest paths, and a lower one may exist. Moves between sites and conformers are taken to be faster than the step. One calculator jumped between all these structures, which is the likely cause of any warning on its trajectory's energy.", "known_errors": ["Against 15 barriers of small molecules on Ru, Rh, Ir and NiAl, derived from measurements (three are those of functionals that match molecular beams, one of them RPBE), the mean absolute error was 0.41 eV (46% of the mean size) in rev-vdW-DF2, 0.50 (55%) in r²SCAN+rVV10, 0.35 (39%) in optB88-vdW and 0.16 (18%) in RPBE. On average rev-vdW-DF2 put the 7 from the gas 0.56 eV (77%) too low, the 5 splittings on the surface 0.29 eV (31%) too low and the 3 recombinations 0.28 eV (22%) too high. In rev-vdW-DF2, 29 differences between them of over 0.2 eV (0.87 on average) were 58% off, and 86% had the right sign. So rev-vdW-DF2 missed our pass mark (0.2 eV and 25%, with differences under 50% off and 85% right in sign). RPBE met it. Trends between faces are barely tested. No measured case had a halogen, a precursor or a large ligand, or was on Mo or a silicide.", "A random 162 steps were searched again on PET-MAD alone, about three times as hard and from another seed. In rev-vdW-DF2 its top was over 0.1 eV lower (about 14% of a typical barrier) in 24, and that much higher in 11. Only 10 of the lower ones were converged saddles that lead to the products, and those were at most 0.5 eV lower.", "As a test of the program alone, VASP made r²SCAN+rVV10 single points on the same structures for 1099 steps of smaller fragments without spin. Its barriers differed from our DFT code's by a mean 0.004 eV (0.6% of their mean size), and by at most 0.03."], "outcome": "The top is a saddle that was converged on DFT's forces, with a negative curvature along its mode. DFT relaxations from its two sides gave the structures before and after it. Those could stop at 0.05 eV/Å, so either may be a shelf and no true minimum.", "top_above_the_reactants_eV": {"rev-vdW-DF2": 0.04, "r²SCAN+rVV10": 0.04, "optB88-vdW": 0.1, "RPBE": 0.13, "range": "0.09 eV, of values near zero (0.06 eV without RPBE)"}, "reaction_energy_eV": {"rev-vdW-DF2": -1.45, "r²SCAN+rVV10": -1.58, "optB88-vdW": -1.37, "RPBE": -1.31, "range": "0.27 eV, 19% of their mean size (0.21 eV without RPBE)", "signs": "agree"}, "rates": {"about": "By transition-state theory, at kT/h over the highest in free energy of the top and the two sides, with no tunnelling, diffusion or count of equivalent paths. Where two fragments meet, a constant is per site, and is to be multiplied by both coverages. The adsorbate's atoms vibrate harmonically on a rigid slab, with imaginary modes and those under 50 cm⁻¹ raised to that, which understates the entropy of what is loosely bound.", "°C": [200, 300, 400], "forward": {"rev-vdW-DF2_zero_point_change_to_the_top_eV": -0.07, "rev-vdW-DF2_prefactor_over_the_top_at_300_°C_per_s": "1.2e+13", "log10_rate_constant_per_s": {"rev-vdW-DF2": [13.0, 13.1, 13.1], "r²SCAN+rVV10": [13.0, 13.1, 13.1], "optB88-vdW": [12.7, 12.8, 12.9], "RPBE": [12.3, 12.5, 12.7], "range": [0.7, 0.6, 0.4], "range_without_RPBE": [0.3, 0.3, 0.2]}}, "backward": {"rev-vdW-DF2_zero_point_change_to_the_top_eV": -0.05, "rev-vdW-DF2_prefactor_over_the_top_at_300_°C_per_s": "1.1e+13", "log10_rate_constant_per_s": {"rev-vdW-DF2": [-2.6, 0.2, 2.2], "r²SCAN+rVV10": [-4.0, -0.9, 1.2], "optB88-vdW": [-2.1, 0.6, 2.5], "RPBE": [-1.8, 0.9, 2.7], "range": [2.2, 1.8, 1.5], "range_without_RPBE": [1.9, 1.5, 1.3]}}}, "in_rev-vdW-DF2": {"apart": {"CH2CH2I*": "C to 1 Ir; I to 1 Ir", "C2H4*": "C to 1 Ir (×2)", "I*": "I to 3 Ir"}, "along_the_path": {"before": {"eV_against_the_top_on_the_structures_mesh": -0.05, "parting_C4–I7_Å": 2.31, "bonded": "C to 1 Ir; I to 3 Ir"}, "top": {"eV_against_the_top_on_the_structures_mesh": 0.0, "parting_C4–I7_Å": 2.62, "bonded": "C to 1 Ir; I to 3 Ir"}, "after": {"eV_against_the_top_on_the_structures_mesh": -1.44, "parting_C4–I7_Å": 3.8, "bonded": "C to 1 Ir (×2); I to 3 Ir"}}, "at_the_top": {"bonds_to_the_slab_Å": {"C1–Ir(s)": [2.22], "I7–Ir(s)": [2.71, 2.72, 2.81]}, "own_bonds_Å": {"C1–H2": 1.11, "C1–H3": 1.09, "C1–C4": 1.42, "C4–H5": 1.09, "C4–H6": 1.09, "C4–I7": 2.62}, "bader_charge_e": 0.13, "bader_charges_e": {"C1": -0.12, "H2": 0.07, "H3": 0.03, "C4": -0.08, "H5": 0.04, "H6": 0.05, "I7": 0.15}, "work_function_eV": {"clean": 5.75, "with_it": 4.65}, "d_band_centre_of_the_bonded_atoms_when_clean_eV": -2.13, "largest_move_of_a_slab_atom_Å": 0.12, "wavenumbers_cm-1": "150i 63 76 89 123 140 231 378 502 652 860 931 959 1131 1198 1358 1433 2801 3016 3023 3110", "structure_Å": "C1 0.00 0.00 2.31; H2 0.45 -1.02 2.24; H3 0.75 0.76 2.56; C4 -1.13 -0.01 3.19; H5 -1.10 0.58 4.11; H6 -1.78 -0.88 3.20; I7 -2.96 1.59 2.23; Ir(s) -0.28 0.04 0.11; Ir(s) -4.46 2.45 0.02; Ir(s) -3.06 0.01 0.02; Ir(s) -1.64 2.46 0.03"}}, "run_times": ["a search for a fragment's poses with the learned potential PET-MAD (103 atoms): 486 s on 16 vCPUs (AMD EPYC).", "a search for a step's saddles with the learned potential PET-MAD (103 atoms): 1,535 s on 16 vCPUs (AMD EPYC).", "rev-vdW-DF2 search for a saddle and its ends in our DFT code, with the learned potential PET-MAD choosing the steps (103 atoms): 1,917 s on 16 vCPUs (AMD EPYC).", "rev-vdW-DF2 relaxation of a slab in our DFT code (96 atoms): 58 s on 16 vCPUs (AMD EPYC).", "rev-vdW-DF2 single point on a slab in our DFT code, with a search for lower electronic states, 3 runs (96 to 103 atoms): 30 to 772 s each on 16 vCPUs (AMD EPYC).", "r²SCAN+rVV10 single point on a slab in our DFT code, with a search for lower electronic states, 2 runs (96 to 103 atoms): 206 to 379 s each on 16 vCPUs (AMD EPYC).", "optB88-vdW single point on a slab in our DFT code, with a search for lower electronic states, 2 runs (96 to 103 atoms): 52 to 99 s each on 16 vCPUs (AMD EPYC).", "RPBE single point on a slab in our DFT code, with a search for lower electronic states, 2 runs (96 to 103 atoms): 39 to 90 s each on 16 vCPUs (AMD EPYC).", "searches for saddles and their ends with a learned potential, and not DFT (103 atoms): 16 s on one shared H100.", "rev-vdW-DF2 force constants of an adsorbate by finite differences in our DFT code, 2 runs (103 atoms): 666 to 964 s each on 16 vCPUs (AMD EPYC)."]}